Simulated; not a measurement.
{"formula": "Ba(ClO4)2·3H2O", "space_group": "P6_3/m", "property": "phonon spectrum", "method": {"name": "harmonic phonons by finite displacements in r²SCAN", "program": "The DFT code for the forces and phonopy 4.13 for the interpolation, with our own scripts for the force constants and sums", "known_error": "In our tests of r²SCAN on insulators without moments, the highest optical frequency at Γ, without any longitudinal shift, was typically 1.3% from the measured one (91 crystals) and the entropy at 298 K 1.2% (62), with nine in ten within about 6 and 4%, but one soft polar mode was 30% too low."}, "notes": ["The force constants are from frozen waves at 4 distinct wavevectors, on a superlattice that is at least 14 Å across.", "The LO–TO splitting is from Born charges and ε∞ found by perturbation theory with r²SCAN.", "The sums over the modes are given whether or not the crystal survives to each temperature, and leave out anharmonicity and thermal expansion.", "An instability between the calculated wavevectors could be missed, as could a weak one to a uniform strain.", "The Debye temperature is that of a Debye spectrum with the same mean frequency, and can lie far from the usual one, which rests on the sound waves.", "The dispersion's lines are in the reciprocal axes of the conventional cell, and run from Γ up to the wave that doubles the primitive cell. A point with * is interpolated, which is least sure for the lowest branches, and can make a real mode imaginary. At ζ = 0 the longitudinal modes have their shift for that direction. Only the lowest and the highest modes are listed, and … stands for the rest.", "The remaining notes are on the crystal's structure and ground state.", "The gap in r²SCAN is typically 20 to 30% too narrow, by our tests."], "caution": "Some of these results are doubtful; see the notes after them.", "structure": {"cell": {"a": 7.257, "c": 9.651}, "sites": [["Ba", "2b", 0, 0, 0], ["H", "6h", 0.0427, 0.3108, 0.25], ["H", "6h", 0.3991, 0.2004, 0.25], ["Cl", "4f", "1/3", "2/3", 0.0329], ["O", "4f", "1/3", "2/3", 0.6167], ["O", "6h", 0.2541, 0.0831, 0.25], ["O", "12i", 0.1762, 0.718, 0.0833]], "relaxed_in": "r²SCAN", "starting_structure": "a measured one from the Crystallography Open Database"}, "values": {"has_imaginary_modes": null, "highest_frequency_cm-1": 3774, "optical_frequencies_at_gamma_cm-1": [9, 9, 56, 62, 65, 65, 79, 79, 80, 80, 83, 87, 92, 92, 99, 99, 99, 99, 102, 102, 103, 112, 112, 115, 115, 123, 124, 151, 151, 161, 161, 171, 174, 177, 180, 180, 190, 190, 201, 238, 238, 242, 242, 265, 269, 352, 353, 410, 417, 417, 420, 420, 422, 422, 422, 422, 454, 454, 458, 463, 463, 464, 464, 468, 468, 506, 507, 507, 513, 513, 618, 618, 618, 620, 620, 624, 624, 625, 625, 631, 632, 637, 722, 953, 953, 957, 957, 1101, 1101, 1106, 1106, 1112, 1112, 1115, 1116, 1116, 1126, 1132, 1176, 1635, 1641, 1650, 1650, 1651, 1651, 3694, 3694, 3695, 3695, 3698, 3703, 3756, 3756, 3757, 3757, 3765, 3774], "frequencies_at_zone_boundary_cm-1": {"A": [17, 17, 17, 17, 68, 68, 71, 71, 71, 71, 80, 80, 80, 80, 85, 85, 97, 97, 98, 98, 98, 98, 103, 103, 119, 119, 123, 123, 123, 123, 155, 155, 155, 155, 173, 173, 185, 185, 185, 185, 189, 189, 238, 238, 238, 238, 267, 267, 351, 351, 419, 419, 419, 419, 424, 424, 424, 424, 453, 453, 453, 453, 454, 454, 469, 469, 469, 469, 510, 510, 510, 510, 619, 619, 619, 619, 624, 624, 625, 625, 625, 625, 632, 632, 720, 720, 954, 954, 956, 956, 1103, 1103, 1103, 1103, 1114, 1114, 1114, 1114, 1120, 1120, 1174, 1174, 1638, 1638, 1650, 1650, 1650, 1650, 3695, 3695, 3695, 3695, 3701, 3701, 3757, 3757, 3757, 3757, 3769, 3769], "M": [24, 35, 41, 42, 42, 51, 59, 63, 68, 75, 75, 76, 78, 88, 88, 92, 96, 96, 99, 99, 103, 104, 109, 111, 113, 115, 118, 119, 126, 130, 157, 160, 160, 163, 165, 168, 168, 178, 187, 188, 194, 196, 236, 237, 239, 239, 266, 269, 344, 350, 406, 408, 417, 422, 425, 427, 434, 434, 443, 444, 450, 453, 462, 464, 466, 466, 469, 470, 500, 503, 512, 516, 572, 603, 616, 617, 622, 622, 627, 627, 627, 628, 633, 634, 636, 654, 953, 953, 957, 957, 1090, 1092, 1101, 1109, 1113, 1124, 1126, 1131, 1131, 1140, 1151, 1172, 1636, 1637, 1647, 1649, 1655, 1657, 3695, 3696, 3696, 3697, 3698, 3703, 3757, 3757, 3759, 3760, 3770, 3773], "L": [38, 38, 51, 51, 61, 61, 68, 68, 72, 72, 80, 80, 81, 81, 86, 86, 93, 93, 96, 96, 99, 99, 107, 107, 108, 108, 122, 122, 127, 127, 159, 159, 163, 163, 172, 172, 180, 180, 184, 184, 193, 193, 235, 235, 237, 237, 267, 267, 346, 346, 409, 409, 421, 421, 427, 427, 428, 428, 448, 448, 453, 453, 466, 466, 470, 470, 479, 479, 510, 510, 536, 536, 576, 576, 616, 616, 624, 624, 627, 627, 628, 628, 628, 628, 639, 639, 953, 953, 956, 956, 1094, 1094, 1099, 1099, 1123, 1123, 1130, 1130, 1139, 1139, 1155, 1155, 1637, 1637, 1648, 1648, 1656, 1656, 3695, 3695, 3697, 3697, 3700, 3700, 3757, 3757, 3761, 3761, 3768, 3768]}, "dispersion_cm-1": {"(ζ, 0, 0)": {"ζ = 0": [0, 0, 0, 9, 9, 56, 62, 65, 65, 79, 79, 81, 83, 87, 92, 92, 99, 99, 99, 99, 102, 102, 103, 107, "…", 3756, 3756, 3757, 3765, 3767, 3774], "ζ = 1/4*": [13, 22, 24, 30, 49, 51, 55, 63, 68, 75, 76, 78, 82, 85, 92, "…", 3757, 3757, 3763, 3768, 3774], "ζ = 1/2": [24, 35, 41, 42, 42, 51, 59, 63, 68, 75, 75, 76, 78, 88, 88, "…", 3757, 3759, 3760, 3770, 3773]}, "(ζ, ζ, 0)": {"ζ = 0": [0, 0, 0, 9, 9, 56, 62, 65, 65, 79, 79, 81, 83, 87, 92, 92, 99, 99, 99, 99, 102, 102, 103, 107, "…", 3756, 3756, 3757, 3765, 3767, 3774], "ζ = 1/3*": [33, 33, 34, 47, 47, 59, 59, 59, 66, 73, 73, 75, 81, 81, 90, 90, 93, 98, 100, 100, 102, 110, 110, "…", 3703, 3757, 3758, 3759, 3759, 3771, 3771], "ζ = 1/2": [24, 35, 41, 42, 42, 51, 59, 63, 68, 75, 75, 76, 78, 88, 88, "…", 3757, 3759, 3760, 3770, 3773]}, "(0, 0, ζ)": {"ζ = 0": [0, 0, 0, 9, 9, 62, 65, 65, 79, 79, 81, 81, 83, 87, 90, 92, 92, 99, 99, 99, 102, 102, 103, 112, 112, 115, 115, "…", 3703, 3756, 3756, 3757, 3757, 3765, 3774], "ζ = 1/4*": [11, 11, 15, 15, 38, 67, 67, 73, 76, 76, 80, 80, 82, 86, 86, 87, 92, 98, 98, 98, 99, 99, 101, "…", 3703, 3756, 3756, 3757, 3757, 3766, 3773], "ζ = 1/2": [17, 17, 17, 17, 68, 68, 71, 71, 71, 71, 80, 80, 80, 80, 85, 85, 97, 97, 98, 98, 98, 98, 103, 103, 119, 119, 123, 123, 123, 123, 155, 155, 155, 155, 173, 173, 185, 185, 185, 185, 189, 189, 238, 238, 238, 238, "…", 1650, 1650, 1650, 1650, 3695, 3695, 3695, 3695, 3701, 3701, 3757, 3757, 3757, 3757, 3769, 3769]}}, "density_of_states": {"bin_width_cm-1": 200, "percent_of_modes": [35, 7, 19, 11, 3, 10, 0, 0, 5, 0, 0, 0, 0, 0, 0, 0, 0, 0, 10]}, "mean_frequency_cm-1": 813, "mean_frequency_by_element_cm-1": {"Ba": 73, "H": 1654, "Cl": 651, "O": 450}, "debye_temperature_of_the_mean_frequency_K": 1559, "widest_gap_cm-1": 2037, "branch_groups": [{"branches": 30, "range_cm-1": [0, 130], "kinetic_energy_percent": {"O": 67, "Ba": 18, "Cl": 13}}, {"branches": 12, "range_cm-1": [151, 201], "kinetic_energy_percent": {"O": 80, "H": 15}}, {"branches": 4, "range_cm-1": [234, 242], "kinetic_energy_percent": {"O": 85, "H": 12}}, {"branches": 2, "range_cm-1": [265, 269], "kinetic_energy_percent": {"O": 71, "H": 26}}, {"branches": 2, "range_cm-1": [343, 353], "kinetic_energy_percent": {"H": 71, "O": 29}}, {"branches": 18, "range_cm-1": [404, 485], "kinetic_energy_percent": {"H": 51, "O": 48}}, {"branches": 18, "range_cm-1": [495, 722], "kinetic_energy_percent": {"O": 59, "H": 27, "Cl": 14}}, {"branches": 4, "range_cm-1": [953, 957], "kinetic_energy_percent": {"O": 100}}, {"branches": 12, "range_cm-1": [1083, 1176], "kinetic_energy_percent": {"O": 55, "Cl": 43}}, {"branches": 2, "range_cm-1": [1635, 1641], "kinetic_energy_percent": {"H": 93}}, {"branches": 4, "range_cm-1": [1647, 1657], "kinetic_energy_percent": {"H": 93}}, {"branches": 6, "range_cm-1": [3694, 3703], "kinetic_energy_percent": {"H": 96}}, {"branches": 6, "range_cm-1": [3756, 3774], "kinetic_energy_percent": {"H": 93}}], "zero_point_energy_meV_per_atom": 151.1, "vibrational_free_energy_meV_per_atom": {"50 K": 151, "100 K": 148, "200 K": 137, "298 K": 120, "600 K": 40, "1000 K": -113}, "vibrational_entropy_J_per_K_mol_atoms": {"50 K": 2.7, "100 K": 6.9, "200 K": 13.8, "298 K": 19.2, "600 K": 31.3, "1000 K": 41.7}, "isochoric_heat_capacity_J_per_K_mol_atoms": {"50 K": 4.4, "100 K": 7.9, "200 K": 12.2, "298 K": 15.0, "600 K": 19.2, "1000 K": 21.3}, "isochoric_specific_heat_at_298_K_J_per_g_K": 0.769, "mean_on_site_force_constant_N_per_m": {"Ba": 72, "H": 291, "Cl": 1324, "O": 414}, "rms_displacement_along_one_axis_at_298_K_Å": null, "rms_displacement_along_one_axis_at_0_K_Å": null, "rms_displacement_by_axis_at_298_K_Å": null}, "measured": ["Measured: standard entropy 94 cal/(mol K) for Ba(ClO4)2(H2O)3 (298 K).", "Measured: standard entropy 393.3 J/(mol K) for Ba(ClO4)2(H2O)3."], "ground_state": {"method": "r²SCAN", "program": "dft", "energy_above_hull_meV_per_atom": 47, "magnetic_order": "none"}, "notes_on_the_results": {"notes": ["The mode of 9 cm⁻¹ at Γ is within the calculation's noise of zero, and so might be imaginary.", "The optical frequencies at Γ are without the shift of the longitudinal modes, which takes none above the highest.", "The zone's boundary is listed only where a wave doubles the cell. The softest mode there has 49% of its kinetic energy on Ba, 34% on O and 14% on Cl, and moves the atoms mostly perpendicular to c. H moves furthest.", "A mode at Γ or on the zone's boundary is too soft, beside the calculation's noise, to be sure of its frequency or that it's real, so the displacements are unsettled and may be far off, and the sums at 50 to 200 K are less sure than the rest."]}, "run_times": {"this_property": ["r²SCAN single point (40 atoms, 48 k-points): 24 s on 4 vCPUs (AMD EPYC).", "r²SCAN single point, 101 runs: from 11 s (40 atoms, 48 k-points) to 41 s (80 atoms, 24 k-points) on 16 vCPUs, summing to 39 min.", "r²SCAN DFPT permittivity and Born charges with their ground state (40 atoms, 48 k-points, further k-points of its own for the field's response): 18 s on 16 vCPUs (AMD EPYC).", "phonopy, phonon spectrum and thermal properties from given force constants (40 atoms): 11 s on 4 vCPUs (AMD EPYC).", "phonopy, phonon density of states from given force constants (40 atoms): 6 s on 4 vCPUs (AMD EPYC).", "phonopy, phonon dispersion from given force constants (40 atoms): 2 s on 4 vCPUs (AMD EPYC).", "Together these used 11 vCPU-hours."]}}